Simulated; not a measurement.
{"formula": "Sr2AgTe3", "space_group": "Cmcm", "property": "Bader charges", "method": {"name": "r²SCAN+rVV10, with Bader's analysis of the density", "program": "our DFT code", "known_error": "In our tests on over 100 crystals, our DFT code's and VASP's mean charges of an element differed by 0.01 e in the median, and by about 0.3 e at most, in perchlorates, where our DFT code's match a calculation with all the electrons."}, "notes": ["A Bader charge is not an oxidation state: in a salt it's usually smaller, and in an alloy it also counts how the atoms share the space.", "Our own script averages the atoms' charges, and gives any maximum of the density on a bond between two like atoms of a non-metal or metalloid to those atoms.", "Electrons between the atoms, as in an electride, count as an atom's unless the density has a maximum there.", "The values leave out spin–orbit coupling."], "structure": {"cell": {"a": 4.526, "b": 14.405, "c": 12.125}, "sites": [["Ag", "4c", 0, 0.4692, 0.25], ["Sr", "4a", 0, 0, 0], ["Sr", "4c", 0, 0.7538, 0.25], ["Te", "4c", 0, 0.0821, 0.25], ["Te", "8f", 0, 0.3434, 0.0731]], "relaxed_in": "r²SCAN+rVV10", "starting_structure": "a calculated one from the Alexandria database"}, "values": {"mean_charges_e": {"Ag": 0.0, "Sr": 1.48, "Te": -0.98}, "mean_basin_volumes_Å3": {"Ag": 23.5, "Sr": 20.4, "Te": 44.4}}, "ground_state": {"method": "r²SCAN+rVV10", "program": "our DFT code", "energy_above_hull_meV_per_atom": 121, "magnetic_order": "none"}, "run_times": {"this_property": ["Our DFT code, r²SCAN+rVV10 single point with Bader charges (12 atoms, 288 k-points): 32 s on 16 vCPUs (Intel Xeon)."]}}